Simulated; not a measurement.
{"formula": "CaIrGa6", "space_group": "P4/mmm", "property": "relaxed structure and formation energy", "method": {"name": "r²SCAN", "program": "dft", "known_error": "On alloys and other crystals with few anions or none in our tests, it missed measured formation enthalpies by 0.05 eV per atom and volumes by 1.5% on average. Its competing phases and elements may have used any of our builds. Put on one zero, their energies agreed within 0.13 meV per atom in nine of ten, but about one magnetic run in fifty ended in another state."}, "notes": ["A learned potential took the relaxation's first steps, and DFT finished it. No distortion of lower symmetry was looked for, except any that an order of spins or orbitals brings, so the crystal may be unstable against one.", "The values with spin–orbit coupling rest on a further run, with no atom moved. All the others leave it out.", "The hull is built from a list of measured and predicted phases of these elements, in the same method. Most of those were relaxed by a learned potential and then loosely by DFT, which in a few left the potential's cell as it was.", "In our tests the cohesive energies of 22 transition metals missed by 0.4 eV per atom on average, and a compound carries its elements' errors in proportion.", "The states at the Fermi level are averaged over about 0.1 eV.", "A label such as Ga1 counts that element's sites, in the structure's order.", "The formation energy is relative to fcc Ca, fcc Ir and α-Ga.", "Our list of phases has no other structure of this formula, so none was compared."], "structure": {"cell": {"a": 4.212, "c": 8.405}, "sites": [["Ca", "1a", 0, 0, 0], ["Ir", "1b", 0, 0, 0.5], ["Ga", "2h", 0.5, 0.5, 0.1443], ["Ga", "4i", 0, 0.5, 0.3314]], "relaxed_in": "r²SCAN", "before_relaxation": {"source": "a calculated one from the Open Quantum Materials Database", "space_group": "P4/mmm", "cell": {"a": 4.276, "c": 8.386}, "sites": [["Ca", "1a", 0, 0, 0], ["Ir", "1b", 0, 0, 0.5], ["Ga", "2h", 0.5, 0.5, 0.1453], ["Ga", "4i", 0, 0.5, 0.331]]}}, "values": {"formation_energy_eV_per_atom": -0.447, "energy_above_hull_meV_per_atom": 17, "cohesive_energy_eV_per_atom": 3.73, "band_gap_eV": 0.0, "states_at_fermi_level_per_eV_per_atom": 0.3, "unenhanced_sommerfeld_coefficient_mJ_per_K2_per_mol_of_atoms": 0.7, "density_g_per_cm3": 7.24, "volume_Å3_per_atom": 18.64, "magnetic_order": "none", "formation_energy_with_spin_orbit_eV_per_atom": -0.441, "band_gap_with_spin_orbit_eV": 0.0, "states_at_fermi_level_with_spin_orbit_per_eV_per_atom": 0.31, "dimensions_of_bonding": 3, "is_polar": false, "nearest_neighbours_Å": {"Ga–Ga": 2.43, "Ir–Ga": 2.54, "Ca–Ga": 3.22}, "neighbours": {"Ca": "16 Ga (8 at 3.22 and 8 at 3.49 Å)", "Ir": "8 Ga at 2.54 Å [cube]", "Ga1": "5 Ga (1 at 2.43 and 4 at 2.63 Å) and 4 Ca at 3.22 Å", "Ga2": "2 Ir at 2.54 Å, 7 Ga (2 at 2.63, 1 at 2.83 and 4 at 2.98 Å) and 2 Ca at 3.49 Å"}, "lowest_mixture_of_other_formulas": [{"formula": "Ca2Ir3Ga9", "space_group": "Cmcm", "share_of_atoms": 0.389, "formation_energy_eV_per_atom": -0.627, "structure_is_by_analogy": true}, {"formula": "CaGa4", "space_group": "I4/mmm", "share_of_atoms": 0.347, "formation_energy_eV_per_atom": -0.422, "structure_is_from": "the Materials Project"}, {"formula": "Ir3Ga16", "space_group": "Ccce", "share_of_atoms": 0.264, "formation_energy_eV_per_atom": -0.278, "structure_is_by_analogy": true}], "energy_above_that_mixture_meV_per_atom": 17}, "notes_on_the_results": {"notes": ["No moments survive from a start with parallel spins."]}, "run_times": {"relaxation_and_ground_state": ["The learned potential PET-MAD, first guess at the structure, which DFT may not use (8 atoms): 12 s on 4 vCPUs (AMD EPYC).", "r²SCAN single point, 4 runs (8 atoms): from 7 s (216 k-points, light settings) to 18 s (576 k-points) on 4 vCPUs (AMD EPYC), summing to 48 s.", "r²SCAN relaxation (8 atoms, 294 k-points, 5 steps): 16 s on 4 vCPUs (AMD EPYC).", "r²SCAN single point with band energies (8 atoms, 294 k-points, bands at 158 k-points): 20 s on 4 vCPUs (AMD EPYC).", "r²SCAN single point with density of states (8 atoms, 128 k-points, 1,024-point k-mesh for the density of states): 15 s on 4 vCPUs (AMD EPYC).", "r²SCAN+SOC single point with density of states (8 atoms, 128 k-points, 1,024-point k-mesh for the density of states): 20 s on 16 vCPUs (AMD EPYC).", "Together these used 13 vCPU-minutes."]}}